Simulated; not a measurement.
{"material": "amorphous Si₅₀B₃₉Ge₁₁ oxide", "family": "silicate glasses and oxynitrides", "design": {"base": "Si", "second": "Ge", "second_percent": 11, "third": "B", "third_percent": 39, "fourth": null, "fourth_percent": 0, "nitrogen": 0}, "nominal_atomic_percent": {"B": 13.9, "Ge": 3.92, "O": 64.35, "Si": 17.83}, "method": "One cell of this glass, which learned potentials quenched from the melt and DFT then relaxed. One cell's values scatter about the glass's. Springs kept the hot anions from pairing. So fast a quench leaves more disorder than a real glass has, and the composition may really crystallise or unmix. VASP then calculated the cells in r²SCAN+rVV10 at one k-point, without spin. A learned potential proposes how the ions follow a strain or a field, and directions in which it slides are pinned. That can leave one cell's modulus a fifth too high. The moduli are Voigt's averages, an upper bound. Neighbours are counted within 1.32 times the cation's usual distance to its three nearest anions, and their means are over the cations. The mean bond length averages each kind of bond's median. The formation energy is from the elements' crystals and molecules, with no correction. The electrons' responses are plain r²SCAN's. The spectrum is of independent electrons on a finer mesh, with the empty bands raised by HSE06's shift. Tauc's line is fitted where α is 30,000 to 200,000 per cm, and no gap is given where it ends well below the cells' lowest transitions. The index is at 633 nm, from ε∞ in a finite field, with that spectrum's dispersion.", "check_against_measurements": {"summary": "Against measurements on dense films and bulk glasses of oxides and oxynitrides, this method's mean error, and its root-mean-square error in a change, were: density 1% low and 5% (45 cases); Young's modulus 18% low and 21% (29 cases); index 1% high and 3% (34 cases); dielectric constant κ 3% low and 37% (76 cases); Tauc gap 13% low and 23% (31 cases, and 1 with no value). Over amorphous materials of all sorts, they were 1% high and 2% for 50 bond lengths, and 1% high and 13% for 53 coordination numbers. No formation energy or thermal conductivity was compared.", "properties": {"density": {"bar": "met", "least_change_taken_as_resolved": "12%"}, "Young's modulus": {"bar": "missed, with an error in a change of 21% (23% among films), against a bar of 11% and 64% for predicting no change", "least_change_taken_as_resolved": "26%"}, "refractive index": {"bar": "missed, with an error in a change of 4.1% among films, against a bar of 3.5% and 19% for predicting no change", "least_change_taken_as_resolved": "7%"}, "dielectric constant κ": {"bar": "missed, with an error in a change of 37% (45% among films), against a bar of 15% and 90% for predicting no change", "least_change_taken_as_resolved": "57%"}, "Tauc gap": {"bar": "missed, with an error in a change of 23%, against a bar of 9% and 39% for predicting no change", "least_change_taken_as_resolved": "26%"}, "mean bond length": {"bar": "missed, with an error in a change of 2.7% among films, against a bar of 2% and 22% for predicting no change", "least_change_taken_as_resolved": "4%"}, "mean coordination number": {"bar": "missed, with an error in a change of 13% (15% among films), against a bar of 10% and 69% for predicting no change", "least_change_taken_as_resolved": "17%"}}}, "atoms_in_the_cell": {"B": 14, "Ge": 4, "O": 65, "Si": 18}, "density_g_per_cm3": 2.146, "youngs_modulus_gpa": 37.293, "mean_coordination": 3.583, "mean_bond_length_angstrom": 1.555, "formation_energy_ev_per_atom": -2.651, "bulk_modulus_gpa": 19.994, "shear_modulus_gpa": 15.681, "failures": [], "structure_from_the_learned_potential": {"cubic_cell_side_angstrom": 11.544, "positions_angstrom": {"B": [[3.963, 5.437, 10.641], [4.43, 7.901, 10.851], [6.805, 4.233, 1.324], [0.109, 6.608, 6.041], [10.929, 0.201, 5.86], [10.85, 6.902, 10.647], [5.974, 2.506, 6.768], [4.125, 7.946, 7.01], [0.869, 4.389, 5.248], [3.552, 0.688, 9.962], [6.79, 10.893, 8.019], [5.588, 0.838, 11.45], [9.605, 9.696, 5.896], [3.781, 11.456, 1.248]], "Ge": [[6.169, 10.435, 5.278], [10.121, 5.261, 4.281], [5.733, 3.983, 8.939], [6.912, 8.997, 10.242]], "O": [[1.237, 1.879, 7.593], [1.693, 3.345, 5.492], [5.102, 7.755, 7.858], [9.296, 9.849, 7.238], [6.895, 5.471, 1.874], [9.226, 2.161, 10.578], [0.416, 0.901, 5.316], [1.215, 3.839, 9.38], [8.774, 1.957, 4.679], [6.242, 5.425, 8.139], [10.28, 0.71, 6.962], [6.756, 3.546, 4.126], [4.734, 6.56, 10.789], [10.955, 7.638, 9.497], [3.204, 10.912, 9.749], [6.871, 1.302, 11.482], [2.652, 5.398, 11.007], [7.214, 3.071, 6.639], [0.01, 4.273, 4.184], [4.841, 1.005, 10.332], [6.297, 8.754, 4.893], [8.961, 8.763, 5.148], [5.089, 2.911, 7.717], [0.17, 1.518, 10.003], [2.769, 1.736, 9.648], [10.018, 7.295, 0.098], [0.041, 5.754, 10.825], [8.99, 4.474, 5.362], [7.292, 7.59, 9.282], [2.968, 1.148, 5.654], [10.37, 0.282, 0.374], [10.067, 9.499, 1.588], [1.346, 10.043, 11.404], [7.75, 0.306, 7.765], [3.173, 8.348, 10.608], [7.735, 3.796, 0.44], [7.022, 1.313, 2.841], [5.085, 0.187, 1.02], [4.754, 11.097, 4.539], [10.662, 6.712, 5.099], [0.915, 5.488, 6.079], [5.604, 1.524, 5.9], [8.261, 9.33, 11.264], [5.982, 10.425, 7.03], [9.43, 5.539, 2.716], [9.486, 0.217, 2.842], [5.773, 3.401, 1.716], [4.544, 2.037, 3.614], [1.63, 6.413, 8.838], [0.216, 7.615, 6.959], [7.626, 6.689, 4.133], [10.542, 10.534, 5.321], [2.693, 0.67, 0.771], [5.434, 8.786, 11.132], [3.172, 8.112, 6.271], [6.669, 10.421, 9.288], [7.449, 7.205, 6.686], [8.146, 7.748, 1.809], [9.795, 11.378, 9.404], [7.11, 3.163, 9.55], [7.669, 11.13, 4.707], [3.221, 10.323, 1.837], [1.44, 9.117, 8.856], [0.511, 11.081, 2.161], [4.521, 4.291, 10.139]], "Si": [[4.378, 1.084, 4.926], [5.99, 2.554, 3.074], [2.299, 9.633, 10.134], [7.952, 3.261, 5.204], [7.613, 7.866, 5.226], [1.552, 1.829, 6.02], [1.377, 5.308, 10.009], [10.462, 11.047, 1.771], [8.021, 6.361, 2.6], [1.777, 10.874, 1.196], [10.285, 0.952, 10.472], [6.556, 6.973, 7.991], [9.296, 11.355, 7.882], [8.251, 0.741, 3.732], [0.706, 7.705, 8.495], [7.711, 2.566, 10.91], [9.143, 8.47, 0.769], [1.332, 2.247, 9.154]]}}, "structure_relaxed_by_dft": {"cubic_cell_side_angstrom": 11.542, "positions_angstrom": {"B": [[3.958, 5.433, 10.639], [4.427, 7.9, 10.86], [6.806, 4.227, 1.324], [0.094, 6.63, 6.034], [10.91, 0.226, 5.844], [10.834, 6.895, 10.633], [5.983, 2.49, 6.77], [4.103, 7.969, 7.063], [0.869, 4.403, 5.256], [3.567, 0.695, 9.96], [6.774, 10.894, 8.028], [5.61, 0.829, 11.452], [9.593, 9.709, 5.882], [3.796, 11.452, 1.259]], "Ge": [[6.172, 10.424, 5.277], [10.119, 5.262, 4.275], [5.747, 3.978, 8.941], [6.908, 9.003, 10.25]], "O": [[1.252, 1.839, 7.599], [1.686, 3.356, 5.526], [5.099, 7.72, 7.869], [9.278, 9.868, 7.224], [6.896, 5.468, 1.869], [9.244, 2.158, 10.575], [0.399, 0.933, 5.306], [1.203, 3.836, 9.349], [8.787, 1.952, 4.66], [6.286, 5.411, 8.142], [10.249, 0.733, 6.944], [6.76, 3.538, 4.129], [4.729, 6.557, 10.801], [10.949, 7.647, 9.49], [3.208, 10.92, 9.741], [6.898, 1.283, 11.48], [2.641, 5.391, 10.987], [7.229, 3.044, 6.637], [0.012, 4.273, 4.188], [4.857, 1.002, 10.336], [6.294, 8.744, 4.874], [8.953, 8.77, 5.139], [5.094, 2.913, 7.714], [0.185, 1.506, 10.006], [2.777, 1.746, 9.666], [9.993, 7.283, 0.082], [0.03, 5.746, 10.806], [8.995, 4.47, 5.359], [7.291, 7.602, 9.283], [2.958, 1.145, 5.639], [10.379, 0.267, 0.367], [10.092, 9.483, 1.573], [1.357, 10.054, 11.404], [7.728, 0.321, 7.779], [3.176, 8.356, 10.597], [7.738, 3.783, 0.442], [7.019, 1.306, 2.842], [5.1, 0.183, 1.026], [4.748, 11.083, 4.541], [10.63, 6.72, 5.103], [0.915, 5.517, 6.07], [5.6, 1.504, 5.907], [8.254, 9.339, 11.274], [5.987, 10.401, 7.031], [9.428, 5.529, 2.704], [9.474, 0.195, 2.826], [5.772, 3.393, 1.718], [4.545, 2.029, 3.617], [1.617, 6.417, 8.824], [0.2, 7.64, 6.951], [7.636, 6.675, 4.134], [10.527, 10.555, 5.303], [2.703, 0.674, 0.783], [5.434, 8.786, 11.145], [3.132, 8.201, 6.366], [6.649, 10.426, 9.302], [7.448, 7.211, 6.682], [8.148, 7.75, 1.814], [9.798, 11.38, 9.391], [7.115, 3.143, 9.55], [7.673, 11.132, 4.722], [3.227, 10.315, 1.844], [1.438, 9.125, 8.857], [0.517, 11.085, 2.168], [4.524, 4.292, 10.129]], "Si": [[4.375, 1.073, 4.927], [5.99, 2.549, 3.076], [2.303, 9.642, 10.128], [7.964, 3.251, 5.202], [7.615, 7.861, 5.217], [1.55, 1.83, 6.021], [1.367, 5.302, 9.99], [10.469, 11.035, 1.767], [8.017, 6.358, 2.596], [1.786, 10.875, 1.204], [10.296, 0.943, 10.468], [6.566, 6.966, 7.992], [9.278, 11.372, 7.874], [8.251, 0.73, 3.727], [0.7, 7.719, 8.485], [7.728, 2.555, 10.91], [9.143, 8.466, 0.766], [1.341, 2.239, 9.154]]}}, "run_times": ["melt and quench on the learned potential PET-MAD-S 1.6, 6 runs (101 atoms): 9,110 to 13,277 s each on 4 vCPUs (AMD EPYC).", "r²SCAN+rVV10 relaxation in VASP, 6 runs (101 atoms): 341 to 1,080 s each on 16 vCPUs (AMD EPYC, Intel Xeon).", "r²SCAN response to a field in VASP, 4 runs (101 atoms): 912 to 1,961 s each on 16 vCPUs (AMD EPYC, Intel Xeon).", "r²SCAN+rVV10 force constants in VASP, 4 runs (101 atoms): 913 to 1,557 s each on 16 vCPUs (AMD EPYC, Intel Xeon).", "r²SCAN+rVV10 elastic constants in VASP, 6 runs (101 atoms): 1,503 to 2,394 s each on 16 vCPUs (AMD EPYC, Intel Xeon).", "HSE06 levels in VASP, 4 runs (101 atoms): 127 to 172 s each on 16 vCPUs (AMD EPYC, Intel Xeon).", "r²SCAN optical spectrum in VASP, 4 runs (101 atoms): 406 to 581 s each on 16 vCPUs (AMD EPYC, Intel Xeon).", "r²SCAN response to a field in VASP (again, by damped steps, as the Born charges had missed their sum rule), 3 runs (101 atoms): 1,165 to 1,335 s each on 16 vCPUs (Intel Xeon)."]}